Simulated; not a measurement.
{"formula": "Ba2AuAl6Si4", "space_group": "R-3m", "property": "relaxed structure and formation energy", "method": {"name": "r²SCAN", "program": "our DFT code", "known_error": "On alloys and other crystals with few anions or none in our tests, it missed measured formation enthalpies by 0.05 eV per atom and volumes by 1.5% on average. Its competing phases and elements may have used any of our builds. Put on one zero, their energies agreed within 0.13 meV per atom in nine of ten, but about one magnetic run in fifty ended in another state."}, "notes": ["A learned potential took the relaxation's first steps, and DFT finished it. No distortion of lower symmetry was looked for, except any that an order of spins or orbitals brings, so the crystal may be unstable against one.", "The values with spin–orbit coupling rest on a further run, with no atom moved. All the others leave it out. In our tests on six compounds, our DFT code and VASP differed by 0.01 eV per atom on average in the coupling's effect on the formation energy.", "The hull is built from a list of measured and predicted phases of these elements, in the same method. Most of those were relaxed by a learned potential and then loosely by DFT, which in a few left the potential's cell as it was.", "In our tests the cohesive energies of 22 transition metals missed by 0.4 eV per atom on average, and a compound carries its elements' errors in proportion.", "The states at the Fermi level are averaged over about 0.1 eV.", "A label such as Al1 counts that element's sites, in the structure's order.", "The formation energy is relative to bcc Ba, fcc Au, fcc Al and diamond Si.", "Our list of phases has no other structure of this formula, so none was compared."], "structure": {"cell": {"a": 4.226, "c": 57.499}, "sites": [["Ba", "6c", 0, 0, 0.4321], ["Au", "3a", 0, 0, 0], ["Al", "6c", 0, 0, 0.0458], ["Al", "6c", 0, 0, 0.183], ["Al", "6c", 0, 0, 0.318], ["Si", "6c", 0, 0, 0.1379], ["Si", "6c", 0, 0, 0.2739]], "relaxed_in": "r²SCAN", "before_relaxation": {"source": "a calculated one, made by putting other elements into a structure from the Materials Project or the Crystallography Open Database and relaxing it with the learned potential PET-OMat", "space_group": "R-3m", "cell": {"a": 4.276, "c": 57.042}, "sites": [["Ba", "6c", 0, 0, 0.4325], ["Au", "3a", 0, 0, 0], ["Al", "6c", 0, 0, 0.047], ["Al", "6c", 0, 0, 0.1832], ["Al", "6c", 0, 0, 0.3183], ["Si", "6c", 0, 0, 0.1382], ["Si", "6c", 0, 0, 0.2744]]}}, "values": {"formation_energy_eV_per_atom": -0.378, "energy_above_hull_meV_per_atom": 17, "cohesive_energy_eV_per_atom": 4.05, "band_gap_eV": 0.0, "states_at_fermi_level_per_eV_per_atom": 0.17, "unenhanced_sommerfeld_coefficient_mJ_per_K2_per_mol_of_atoms": 0.4, "density_g_per_cm3": 4.18, "volume_Å3_per_atom": 22.8, "magnetic_order": "none", "formation_energy_with_spin_orbit_eV_per_atom": -0.39, "band_gap_with_spin_orbit_eV": 0.0, "states_at_fermi_level_with_spin_orbit_per_eV_per_atom": 0.16, "dimensions_of_bonding": 3, "is_polar": false, "nearest_neighbours_Å": {"Al–Si": 2.54, "Au–Al": 2.59, "Ba–Si": 3.32}, "neighbours": {"Ba": "6 Si (3 at 3.32 and 3 at 3.33 Å) [octahedron, angles 79 to 101°]", "Au": "8 Al (6 at 2.59 and 2 at 2.63 Å) [cube]", "Al1": "3 Si at 2.56 Å, 1 Au at 2.63 Å and 3 Al at 3.00 Å", "Al2": "4 Si (3 at 2.54 and 1 at 2.59 Å) and 3 Al at 3.08 Å", "Al3": "1 Si at 2.54 Å, 3 Au at 2.59 Å and 6 Al (3 at 3.00 and 3 at 3.01 Å)", "Si1 and Si2": "4 Al at 2.54 to 2.59 Å and 3 Ba at 3.32 to 3.33 Å"}, "shortest_distances_of_other_pairs_Å": {"Ba–Al": 3.84}, "lowest_mixture_of_other_formulas": [{"formula": "BaAl2Si2", "space_group": "Pnma", "share_of_atoms": 0.769, "formation_energy_eV_per_atom": -0.369, "structure_is_from": "the Materials Project"}, {"formula": "AuAl2", "space_group": "Fm-3m", "share_of_atoms": 0.231, "formation_energy_eV_per_atom": -0.483, "structure_is_from": "the Materials Project"}], "energy_above_that_mixture_meV_per_atom": 17}, "notes_on_the_results": {"notes": ["No moments survive from a start with parallel spins."]}, "run_times": {"relaxation_and_ground_state": ["The learned potential PET-MAD, first guess at the structure, which DFT may not use (13 atoms): 15 s on 4 vCPUs (AMD EPYC).", "Our DFT code, r²SCAN single point, 3 runs (13 atoms): from 9 s (169 k-points, light settings) to 19 s (361 k-points) on 4 vCPUs (AMD EPYC), summing to 41 s.", "Our DFT code, r²SCAN single point (13 atoms, 169 k-points, spin-polarised, light settings): 8 s on 16 vCPUs (AMD EPYC).", "Our DFT code, r²SCAN relaxation (13 atoms, 169 k-points, 5 steps): 9 s on 16 vCPUs (AMD EPYC).", "Our DFT code, r²SCAN single point with band energies (13 atoms, 196 k-points, bands at 111 k-points): 14 s on 16 vCPUs (AMD EPYC).", "Our DFT code, r²SCAN single point with density of states (13 atoms, 100 k-points, 800-point k-mesh for the density of states): 6 s on 16 vCPUs (AMD EPYC).", "Our DFT code, r²SCAN+SOC single point with density of states (13 atoms, 100 k-points, 800-point k-mesh for the density of states): 22 s on 16 vCPUs (AMD EPYC).", "Together these used 19 vCPU-minutes."]}}